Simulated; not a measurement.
{"formula": "SnTaS3", "space_group": "Pnma", "property": "optical response and colour of a metal", "method": {"name": "r²SCAN+rVV10", "program": "dft", "known_error": "In our tests on 21 metals, its reflectance near 633 nm missed the measured one by 4 percentage points in the median, but by 19 to 28 in copper, TiN and AuAl₂, and in an earlier test by 38 in VN."}, "notes": ["The spectrum is that of independent particles, without local fields or spin–orbit coupling. The free electrons' damping isn't calculated, but taken as 0.1 eV. The transitions between bands are smeared by 0.1 eV, and their lifetimes, which would smooth peaks and dips, are left out.", "A reflectance is a flat surface's at normal incidence, and the colour is that of its mirror reflection in daylight. They and ε are means over polarisations. The film is free-standing and has that mean ε, and the sunlight is AM1.5G. The sphere is far smaller than the wavelength, and a value for a range is a mean over photon energy. The dip is the lowest clear local minimum from 390 to 750 nm, and its place is only rough.", "Local fields would change ε most for light polarised perpendicular to its chains.", "The lowest plasmon is taken as the first energy at which ε₁ rises through zero with an ε₂ under 2, or under 5 if that zero is sharp. The strongest peak of energy loss can lie far higher."], "values": {"unscreened_plasma_energy_of_free_electrons_eV": 2.27, "least_unscreened_plasma_energy_over_polarisations_eV": 0.92, "polarisation_of_plasmon_and_onset": "along b", "lowest_plasmon_eV": 0.92, "interband_onset_eV": null, "width_of_clear_window_above_plasmon_eV": 0.0, "reflectance_percent": {"450 nm": 29, "550 nm": 35, "633 nm": 42, "650 nm": 44}, "permittivity_at_633_nm": {"ε1": 2.7, "ε2": 12}, "dip_in_reflectance": {"wavelength_nm": 410, "reflectance_percent": 26}, "interband_ε2": {"0.5 eV": 6.6, "0.75 eV": 4.2, "1 eV": 2.0, "1.25 eV": 6.0, "1.5 eV": 12, "2 eV": 11, "3 eV": 5.3, "5 eV": 11}, "colour_CIELAB": {"L*": 66, "a*": 3, "b*": 10, "C*": 10}, "sunlight_absorbed_by_an_opaque_piece_percent": 62, "daylight_through_a_10_nm_film_percent": 44, "width_of_hyperbolic_range_eV": 0.41, "absorption_of_a_small_sphere_in_water_um2_per_um3": {"400 to 700 nm": 16, "700 to 1350 nm": 3.8}, "mean_interband_ε2_from_800_to_2500_nm": 5.5}, "structure": {"cell": {"a": 8.723, "b": 3.505, "c": 14.112}, "sites": [["Sn", "4c", 0.0333, 0.25, 0.1677], ["Ta", "4c", 0.1373, 0.25, 0.547], ["S", "4c", 0.0329, 0.25, 0.386], ["S", "4c", 0.177, 0.25, 0.998], ["S", "4c", 0.2598, 0.25, 0.707]], "relaxed_in": "r²SCAN+rVV10", "starting_structure": "a calculated one from the Alexandria database"}, "ground_state": {"method": "r²SCAN+rVV10", "program": "dft", "energy_above_hull_meV_per_atom": 62, "magnetic_order": "none"}, "notes_on_the_results": {"notes": ["The free electrons' plasma energy is 2.27 eV (0.9 along a, 3.6 along b and 1.2 along c). The plasmon is given for light polarised along b, where the crystal conducts best. With the transitions between bands, the lowest plasmon lies at 0.92 eV, where that polarisation's ε₁ rises through zero and ε₂, with the free electrons' part, is 4.1. With such a loss a zero counts only if its width is under a fifth of its energy, and this one's width is 0.17 eV, which depends on the assumed damping. By axis, the lowest plasmons are: none under 8 eV (a zero at 0.21 eV is too damped) along a, 0.92 eV along b and none under 8 eV (a zero at 0.56 eV is too damped) along c.", "Up to 8 eV, the mean ε₂ of the transitions between bands has local peaks of 20 at 1.7 eV and 11 at 5.6 eV. For light polarised along b, the ε₂ of the transitions between bands is already over 1 at 0.3 eV, the lowest energy that is looked at, so no onset is given. It is over 1 at the plasmon, so no clear window, in which it would stay under 1, opens there.", "At 633 nm, by axis, ε is 0.98 + 16i along a, −0.07 + 10i along b and 7.2 + 8.8i along c. Depending on the polarisation, it reflects 49% along a, 43% along b and 34% along c, a contrast of 15 points.", "Between 0.5 and 5 eV, a small sphere of it in water absorbs with its most prominent peak at 0.86 eV, where its cross-section for each volume is 8.4 μm² per μm³ and ε is −3.3 + 4.1i for the polarisation that absorbs most. By 5 eV that cross-section has risen further, to 28. The sphere's plasmon needs ε₁ near −3.5 and a small ε₂.", "From 0.43 eV to 0.84 eV the crystal is hyperbolic: ε₁ is negative for one polarisation and positive for another, and in both larger in size than ε₂. The loss matters least at 0.61 eV, where ε is 15 + 6.2i along a, −25 + 10i along b and 2.1 + 3.8i along c. Its lower end is set by the positive ε₁, and just beyond it ε is 7.2 + 7.6i along a. Its upper end is set by the negative ε₁, and just beyond it ε is −3.9 + 4.2i along b."]}, "run_times": {"this_property": ["r²SCAN+rVV10 single point with independent-particle optics (20 atoms, 144 k-points, 72-point k-mesh for the optics, 234 bands, k·p interpolation between the k-points): 3.4 min on 16 vCPUs (Intel Xeon)."]}}